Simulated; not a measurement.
{"molecule": "POI2", "what": "The cross section and rate for the ionisation of diiodooxophosphorus by electrons, with its polarisability, in the gas", "formula": "I2OP", "about": "Each species is calculated as one molecule in vacuum, in its lowest form found. Molecules are chosen to fill series, and some have never been made.", "series": ["The ions of MOI2, in the gas", "The ions of P(O)X2, in the gas", "The ions of POIₙ, in the gas"], "method": {"structure": "The lowest form found of the neutral, a doublet, from starts that the learned potential OrbMol-v2 proposed. It was relaxed in ωB97X-D3(BJ), in PySCF.", "cross_section": "The binary-encounter-Bethe (BEB) model of Kim and Rudd (Phys. Rev. A 50, 3954), a formula with no fitted constant, on the binding and kinetic energies of Hartree–Fock orbitals from PySCF 2.15.1. Those are in def2-TZVP. The level with the largest share (86%) of the orbital that ωB97X-D3(BJ)'s ion lacks is moved to ωB97M-V's vertical ionisation energy, as is any that lies above that, and the others keep Hartree–Fock's energies, which are often too deep. The rates depend strongly on those levels, so they're rougher than the peak. It's the total over all the ions that a collision gives, but leaves out excitation followed by autoionisation. Orbitals of like energies are listed together. Atoms beyond Ne have that basis uncontracted, and SBKJC core potentials, after Huo and Kim (Chem. Phys. Lett. 319, 576). Ionisation from those cores is left out.", "on_G₀W₀'s_levels": "The same sum, on ωB97X-D3(BJ)'s orbitals in that basis, with their binding energies from PySCF's G₀W₀ (density-fitted, by analytic continuation), and with no level moved. Each estimates a band of the photoelectron spectrum, without spin–orbit coupling, though beyond about 20 eV a real band often breaks up into satellites. Levels that DFT puts deeper than 40 eV only keep DFT's energies, and are marked so. A level's make-up is Löwdin's, in the free atoms' orbitals. Each spin has levels of its own, which only roughly stand for the ion's multiplets.", "dipole_and_polarisability": "ωB97M-V without its VV10 term, in PySCF, with all electrons in x2c-TZVPPall and diffuse functions. The polarisability is the electronic part alone, from the dipole in small static fields."}, "checks_against_measurements": ["On 13 measured peak cross sections of main-group molecules (etchants, CO2 and halides of Si, Ga, Ge and Sn), BEB on Hartree–Fock's levels is off by a mean of 1.54 Å² (20.6%), and it misses the limits that were set beforehand (20% in values, 50% in their differences, and 85% of those with the right sign). Its mean signed error is -9.8%, and its largest is 3.71 Å². Its differences between related molecules are 38% off, and 10 of the 11 that are clearly not zero have the right sign. On those 13, BEB on G₀W₀'s levels is off by 22.7%, and misses the limits too. On 7 more (alcohols, oxides of nitrogen and C2H2), which are too few to judge, the two are off by 12.5% and 20.6%, or 16.1% and 19.5% with a rough value for SiMe4.", "The rates, and the cross sections away from the peak, aren't checked.", "On 240 measured photoelectron bands up to 20 eV, of 50 small closed-shell molecules with no metal (matched in order), G₀W₀ is off by a mean of 0.24 eV (1.6%) and at most 1.0 eV, which passes the limit of 3% that was set beforehand. On 58 measured first bands of closed shells, many with heavy atoms, G₀W₀ is off by a mean of 0.15 eV (1.3%) and at most 0.5 eV, which passes the limit of 3% that was set beforehand. Radicals' aren't checked.", "On 16 measured polarisabilities (of hydrides, halides, three metallocenes and OsO4), ωB97M-V is off by a mean of 0.31 Å³ (3.6%), which passes the limit of 6% that was set beforehand, as do its trends. It had no case like this one, so this counts as unchecked."], "vertical_ionisation_energy_eV": {"ωB97M-V": 8.95, "PBE0-D3(BJ)": 9.0, "r²SCAN-D4": 8.94, "B2GP-PLYP-D3(BJ)": 8.84, "CCSD(T)": 8.79}, "Hartree–Fock_orbitals_[binding_eV,kinetic_eV,electrons]": [[10.1, 21.5, 1, "moved to the ionisation energy"], [10.5, 14.6, 2], [10.8, 14.0, 1], [10.9, 15.7, 1], [11.1, 19.3, 1], [11.5, 15.9, 1], [11.6, 14.3, 1], [11.8, 31.5, 1], [12.2, 20.3, 1], [12.6, 31.0, 1], [14.0, 35.7, 1], [15.4, 39.7, 1], [15.9, 37.6, 2], [16.1, 45.3, 1], [16.5, 45.2, 1], [19.6, 32.2, 1], [20.8, 27.8, 1], [25.1, 10.7, 2], [26.2, 12.0, 1], [26.7, 11.9, 1], [36.4, 66.0, 1], [37.3, 69.0, 1], [559.8, 794.5, 2]], "BEB_cross_section_Å²": {"10 eV": 0.114, "12 eV": 0.897, "15 eV": 3.12, "20 eV": 6.44, "30 eV": 10.5, "50 eV": 13.3, "70 eV": 13.5, "100 eV": 12.7, "200 eV": 9.61, "500 eV": 5.44, "1000 eV": 3.24}, "its_peak": {"eV": 63, "Å²": 13.6}, "BEB_rate_coefficient_for_Maxwellian_electrons_m³_per_s": {"kT = 2 eV": {"value": 5e-16, "with_the_methods'_highest_and_lowest_ionisation_energies": [5e-16, 5.2e-16]}, "kT = 3 eV": {"value": 3.9e-15, "with_the_methods'_highest_and_lowest_ionisation_energies": [3.9e-15, 4e-15]}, "kT = 5 eV": {"value": 2.3e-14, "with_the_methods'_highest_and_lowest_ionisation_energies": [2.3e-14, 2.4e-14]}, "kT = 10 eV": {"value": 1.1e-13, "with_the_methods'_highest_and_lowest_ionisation_energies": [1.1e-13, 1.1e-13]}}, "on_G₀W₀'s_levels": {"G₀W₀_levels_[binding_eV,kinetic_eV,electrons,make-up]": [[9.2, 26.0, 1, "50% I 5p, 20% P 3p"], [10.1, 15.6, 2, "98% I 5p"], [10.3, 15.7, 1, "96% I 5p"], [10.5, 17.7, 1, "93% I 5p"], [10.7, 21.6, 1, "81% I 5p"], [10.9, 19.5, 1, "86% I 5p"], [11.0, 15.7, 1, "92% I 5p"], [11.1, 36.0, 1, "49% I 5p, 43% O 2p"], [11.3, 19.7, 1, "80% I 5p"], [11.6, 36.1, 1, "51% I 5p, 44% O 2p"], [13.3, 36.6, 1, "53% O 2p, 32% P 3p"], [14.0, 44.4, 2, "55% O 2p, 20% P 3p"], [14.3, 30.6, 2, "37% O 2p, 30% P 3p"], [14.5, 45.0, 1, "56% O 2p"], [17.7, 27.7, 1, "29% P 3s, 24% I 5s"], [18.2, 25.6, 1, "33% P 3s, 25% I 5s"], [21.8, 10.8, 2, "88% I 5s"], [22.8, 12.7, 2, "68% I 5s"], [31.0, 66.5, 2, "66% O 2s"], [523.4, 793.8, 2, "100% O 1s", "DFT's"]], "BEB_cross_section_Å²": {"10 eV": 0.0687, "12 eV": 1.23, "15 eV": 3.71, "20 eV": 7.4, "30 eV": 11.9, "50 eV": 14.9, "70 eV": 15.0, "100 eV": 14.0, "200 eV": 10.6, "500 eV": 5.94, "1000 eV": 3.54}, "its_peak": {"eV": 62, "Å²": 15.1}, "BEB_rate_coefficient_for_Maxwellian_electrons_m³_per_s": {"kT = 2 eV": 6.1e-16, "kT = 3 eV": 4.6e-15, "kT = 5 eV": 2.7e-14, "kT = 10 eV": 1.2e-13}, "agreement": "Its first level, at 9.24 eV, is 1% above ωB97M-V's vertical ionisation energy without its spin–orbit shift. Its peak is 11% above that on Hartree–Fock's levels, and its rate at kT = 3 eV is 19% above theirs."}, "in_ωB97M-V": {"dipole_moment_D": 2.27, "mean_polarisability_Å³": 15.5}, "atoms_in_ωB97X-D3(BJ)_Å": "P 0.000 0.000 0.000; O -0.156 1.022 -1.045; I -1.295 0.412 1.999; I 2.275 -0.318 0.750", "run_times": ["ωB97X-D3(BJ) relaxations of a neutral species, with its vibrations, and its single points in four functionals and with spin–orbit coupling, and its ions at that structure, its Hartree–Fock orbitals and its dipole in small fields, in PySCF (4 atoms): 655 s on 4 vCPUs (AMD EPYC).", "ωB97X-D3(BJ) single points of a neutral and its cation, with the neutral's Hartree–Fock orbitals and G0W0 levels, in PySCF (4 atoms): 97 s on 4 vCPUs (AMD EPYC)."]}